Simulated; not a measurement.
{"material": "an amorphous solid of 27.4% PbO, 3.9% Bi₂O₃, 68.7% SiO₂ by moles", "nominal_atomic_percent": {"Bi": 2.75, "O": 62.95, "Pb": 9.78, "Si": 24.52}, "how_its_cells_were_made": "The learned potential PET-MAD-S 1.6 cooled 6 melts of about 100 atoms (starting temperature 3700 to 4300 K) at 82 to 95 K/ps, with its pressure corrected to DFT's, to 45% of their starting temperature, and then to 300 K in a few ps. VASP, in r²SCAN+rVV10 without spin, then relaxed each glass's atoms and volume at 0 K. Springs kept the hot anions from pairing. So fast a quench leaves more disorder than a real glass has, and the composition may really crystallise or unmix.", "cell": "Number 4 of 6. One cell's values scatter about the glass's.", "atoms_in_the_cell": {"Bi": 2, "O": 61, "Pb": 10, "Si": 24}, "structure": {"method": "A learned potential's quench, last relaxed in r²SCAN+rVV10 by our DFT code.", "cubic_cell_side_angstrom": 11.662, "positions_angstrom": {"Bi": [[1.54, 2.15, 5.68], [10.63, 11.07, 8.48]], "O": [[7.01, 1.73, 11.5], [7.45, 3.48, 9.66], [3.68, 7.54, 1.69], [1.82, 5.87, 11.39], [9.48, 6.36, 6.04], [9.54, 11.35, 4.61], [11.43, 9.79, 4.07], [9.26, 1.53, 9.89], [5.37, 9.04, 0.51], [5.73, 2.13, 2.22], [2.8, 9.39, 11.56], [0.51, 0.57, 4.78], [8.29, 1.25, 2.06], [0.78, 1.79, 10.87], [11.16, 4.1, 10.53], [6.43, 11.28, 6.74], [10.81, 6.73, 10.16], [1.45, 8.28, 2.9], [11.54, 7.16, 4.75], [10.62, 0.05, 1.89], [10.17, 2.99, 5.69], [6.29, 8.62, 9.23], [10.81, 9.07, 11.62], [7.37, 4.66, 6.24], [4.86, 6.74, 8.02], [7.34, 7.12, 7.35], [1.78, 8.72, 5.49], [8.85, 5.29, 8.38], [4.39, 8.74, 6.0], [3.73, 0.95, 6.78], [2.86, 1.07, 9.39], [0.72, 3.55, 4.33], [3.98, 7.19, 10.78], [3.32, 6.99, 4.21], [6.71, 6.02, 9.71], [10.94, 8.91, 8.88], [0.37, 1.41, 8.24], [11.15, 5.73, 0.91], [4.86, 11.64, 4.39], [10.32, 2.42, 0.69], [0.9, 11.08, 9.84], [6.2, 11.4, 1.38], [5.73, 2.26, 5.66], [2.92, 5.36, 9.07], [11.24, 10.48, 6.57], [7.34, 10.3, 11.03], [8.81, 0.87, 7.19], [2.74, 6.66, 6.71], [1.78, 7.68, 9.37], [1.83, 5.75, 2.36], [1.03, 3.65, 0.97], [3.34, 2.01, 4.44], [9.21, 7.63, 3.64], [6.84, 1.04, 8.96], [10.18, 2.47, 3.22], [4.85, 11.24, 10.72], [8.86, 5.25, 11.06], [8.15, 10.39, 8.55], [4.1, 4.36, 6.92], [8.75, 8.3, 10.11], [10.19, 5.05, 3.9]], "Pb": [[3.91, 0.89, 2.45], [9.24, 9.82, 2.75], [8.32, 1.66, 5.03], [0.34, 7.21, 7.78], [6.07, 9.83, 5.1], [0.74, 10.49, 0.55], [4.55, 2.25, 8.41], [3.35, 10.28, 9.37], [10.14, 2.85, 8.11], [5.5, 4.37, 5.06]], "Si": [[3.16, 7.83, 5.62], [0.68, 8.48, 4.32], [11.63, 2.94, 11.61], [2.6, 6.56, 10.16], [10.46, 5.47, 11.12], [1.07, 5.27, 1.03], [8.23, 5.81, 6.9], [10.37, 8.32, 10.29], [6.81, 1.29, 1.38], [2.6, 7.11, 2.77], [5.86, 10.52, 0.03], [7.63, 9.4, 9.74], [7.52, 0.08, 7.8], [10.02, 6.56, 4.49], [7.73, 1.9, 10.07], [7.95, 5.0, 9.73], [11.08, 11.09, 5.08], [1.28, 1.0, 9.54], [3.93, 8.33, 0.3], [10.77, 3.57, 4.29], [4.51, 1.23, 5.39], [3.68, 5.71, 7.66], [9.92, 1.48, 1.96], [6.29, 7.13, 8.59]]}}, "density": {"method": "The volume that VASP's r²SCAN+rVV10 gave after the learned potential's quench.", "known_error": "It was 4% from the measured density (root mean square) in 45 oxide glasses and dense films.", "g_per_cm3": 4.33}, "thermal_conductivity": {"method": "Calculated by the harmonic theory of Allen and Feldman, in r²SCAN+rVV10 without spin, by our plane-wave PAW DFT code. That relaxed the cell's atoms again at its volume, to 0.003 eV/Å, and found its force constants by perturbation theory, at 500 eV and Γ. They were interpolated to 4×4×4 wavevectors, with the long-ranged forces of the Born charges. A mode's diffusivity sums its couplings to the others by the heat flux, and we gave that sum's delta function a Gaussian's standard deviation of 1.3 meV, which is four spacings of the lower half of the modes. The modes have Bose–Einstein statistics, and the structure is frozen at every temperature. Anharmonicity, the long free paths of sound waves, any electrons' heat and a film's interfaces are left out.", "known_error": "It usually reads low, and it failed its check on films. For about 55 bulk oxide glasses at room temperature, it gave a median 0.8 of the measured value, and 0.65 to 1.1 for eight in ten. About a quarter of those were measured as diffusivities, which we multiplied by our own heat capacities. For 19 oxide and nitride films the median was 0.8 too, but that range was 0.5 to 1.6, and it predicted the changes between one laboratory's films no better than assuming none. In–Zn and In–Ga–Zn oxides read 0.45 to 0.75, and no oxide of Hf or Zr could be checked. Other temperatures are nearly unchecked, and the cold values can be much lower still, as Si₃N₄'s was at 100 K.", "at_300_k_w_per_m_k": 0.495, "along_x_y_and_z_at_300_k_w_per_m_k": [0.49, 0.527, 0.468], "by_temperature_w_per_m_k": {"100 K": 0.258, "150 K": 0.346, "200 K": 0.41, "250 K": 0.458, "300 K": 0.495, "400 K": 0.546, "500 K": 0.578, "600 K": 0.6}}, "dielectric_response": {"method": "Perturbation theory in r²SCAN+rVV10 by our DFT code, on a shifted 2×2×2 mesh, with the ions' part from the harmonic modes at Γ. One soft mode can dominate that part in a cell.", "known_error": "These weren't themselves checked against measurements. In 356 oxide cells both constants were a median 2% above those of a method in VASP, whose static constant erred by about 25% against measured oxides. That one was 1.6 to 1.8 times too high for five of nine films with much La or Zr, and only 0.4 to 0.6 of the four highest measured constants, those of Nb₂O₅, SrTa₂O₆, LaLuO₃ and a bismuth borate.", "electronic_dielectric_constant": 2.82, "static_dielectric_constant": 7.65, "mean_born_charges_e": {"Bi": 3.54, "O": -1.83, "Pb": 2.64, "Si": 3.26}}, "run_times": ["r²SCAN+rVV10 relaxation, perturbation theory with a field and Allen–Feldman sums in our DFT code (97 atoms): 641 s on 16 vCPUs (AMD EPYC)."]}